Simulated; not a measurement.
{"formula": "Ca4As2S", "space_group": "I-42d", "property": "surface energy and band edges", "of": {"face": "(0 0 1)", "terminations": ["S, with 2 Ca at 0.54 Å beneath it as cut", "2 Ca, with 2 As at 0.57 Å beneath it as cut"]}, "method": {"name": "r²SCAN on a slab", "program": "dft"}, "notes": ["The cut breaks 10.3 Ca–As (2.91 to 3.15 Å) and 10.3 Ca–S (2.89 to 3.26 Å) bonds per nm², for the two new faces together.", "The slab's two sides differ, so its energy and stress are their means, and any pair of numbers is in the order of the terminations.", "The slab is bare and stoichiometric. A learned potential (PET-OMat) chose its cut.", "The remaining notes are on the crystal's structure and ground state.", "The gap in r²SCAN is typically 20 to 30% too narrow, by our tests."], "caution": "Some of these results are doubtful; see the notes after them.", "values": {"mean_surface_energy_J_per_m2": null, "ionisation_energy_eV": null, "electron_affinity_eV": null}, "structure": {"cell": {"a": 8.803, "c": 8.877}, "sites": [["Ca", "16e", 0.0694, 0.1849, 0.3102], ["As", "8d", 0.3679, 0.25, 0.125], ["S", "4a", 0, 0, 0]], "relaxed_in": "r²SCAN", "starting_structure": "a calculated one from the Alexandria database", "slab": {"atoms": 70, "thickness_A": 22.2, "surface_cell": {"a": 8.8, "b": 8.8, "gamma": 90.0}}}, "ground_state": {"method": "r²SCAN", "program": "dft", "energy_above_hull_meV_per_atom": 17, "magnetic_order": "none"}, "notes_on_the_results": {"notes": ["As cut, the slab has an electric field inside, from a polar cut or from charge that passes between its sides, and it wasn't relaxed. Another termination of this face needn't have one. Such a field tilts a slab's levels, and makes its energy depend on its thickness. So its figures are unreliable, and none is given as a value."], "on_the_method": {"known_error": "None applies, since it gives no value."}}, "run_times": {"this_property": ["The learned potential PET-OMat, first guess at the structure, which DFT may not use (14 atoms): 6 s on 4 vCPUs (AMD EPYC).", "The learned potential PET-OMat, screening and relaxations of candidate slabs, 4 runs (at most 128 atoms): from 66 s (1 face) to 5.0 min (12 faces) on 16 vCPUs, summing to 8.5 min.", "r²SCAN single point, 31 runs: from 9 s (28 atoms, 36 k-points) to 7.6 min (84 atoms, 32 k-points, cell with vacuum) on 16 vCPUs, summing to 56 min.", "r²SCAN single point, 5 runs: from 12 s (14 atoms, 36 k-points) to 76 s (42 atoms, 4 k-points, cell with vacuum) on 4 vCPUs (Intel Xeon), summing to 2.7 min.", "r²SCAN relaxation in a fixed cell, 8 runs (cell with vacuum): from 15 s (42 atoms, 4 k-points, 5 steps) to 8.6 min (140 atoms, 6 k-points, 7 steps) on 16 vCPUs, summing to 16 min.", "r²SCAN single point with band energies, 5 runs (cell with vacuum): from 96 s (70 atoms, 9 k-points, bands at 20 k-points) to 14 min (140 atoms, 8 k-points, bands at 17 k-points) on 16 vCPUs, summing to 25 min.", "r²SCAN single point with band energies (14 atoms, 3×3×3 k-mesh, bands at 1 k-point): 8 s on 4 vCPUs (Intel Xeon).", "HSE06 single point with band energies (14 atoms, 3×3×3 k-mesh, bands at 1 k-point): 13 s on 16 vCPUs (AMD EPYC).", "HSE06 single point, 4 runs (cell with vacuum): from 41 s (42 atoms, 4 k-points) to 8.9 min (56 atoms, 6 k-points) on 16 vCPUs, summing to 13 min.", "r²SCAN single point, 4 runs: from 9 s (14 atoms, 54 k-points) to 4.1 min (42 atoms, 9 k-points, cell with vacuum) on 4 vCPUs, summing to 8.1 min.", "r²SCAN relaxation in a fixed cell, 2 runs (42 atoms, 4 k-points, cell with vacuum): 69 s (5 steps) and 79 s (4 steps) on 4 vCPUs.", "Together these used 32 vCPU-hours.", "These runs were for 9 cuts of its faces together."]}}